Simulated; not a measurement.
{"fragment": "Cl", "formula": "Cl", "covered_by": "Al*, 13 in the cell, or 14.3 a nm²", "face": "CoAl(110)", "about": "Part of a network of reactions for the thermal atomic layer deposition of CoAl on itself. The slab was cut from the crystal at rev-vdW-DF2's lattice (a = 2.839 Å), and is 6.2 Å thick, with its lowest 50% of atoms held and Al and Co outermost. It's the face that NiAl and RhAl have lowest in rev-vdW-DF2, and its surface energy is 5% above that of CoAl's own lowest, (210), at the middle of the film's range of chemical potentials. In rev-vdW-DF2's tests of this slab with Cl, CO and an adatom, a finer k-mesh than the energies' moved an energy of adsorption by up to 0.02 eV (0.8%), a wider cell (where the site was the same) by 0.006 eV (0.3%), and more held layers by 0.04 eV (1.9%), where the percentages are of those energies' mean size. The clean slab has no moment in rev-vdW-DF2, but r²SCAN+rVV10 has a magnetic state that is 41 meV an atom lower, which isn't used.", "method": "Plane-wave PAW DFT in our DFT code. rev-vdW-DF2 made the structures and vibrations, from starts that learned potentials proposed, and r²SCAN+rVV10, optB88-vdW and RPBE are single points on those structures. optB88-vdW is close kin to rev-vdW-DF2, so their agreement shows little. RPBE has no dispersion, so it binds large fragments too weakly, to the slab and to each other. A star marks what is adsorbed. Energies are electronic, with no zero-point energy unless they say so. PET-MAD ran with D3 dispersion. The slab is Al32Co32, with its lowest 32 atoms held, in a cell of 0.91 nm² by 25 Å, with a dipole correction. Its k-mesh is 2×2 shifted for structures and 3×3 shifted for energies, which are extrapolated from a Gaussian smearing of 0.2 eV. Each energy had a search for lower electronic states. rev-vdW-DF2's also tested for a magnet, and the other methods have spin only where it found one. In a bond or a structure the slab's atoms are marked (s) and the layer's (l), and z is from the slab's highest atom under the layer alone. Atoms count as bonded within 1.22 times the sum of their covalent radii plus 0.1 Å, and hollows of different stacking aren't told apart. Wavenumbers are with the slab held still, so by the reduced mass the stretch of a bond to one of its atoms is too low, by up to about half where that atom is much the lighter. The layer is held still too, so the stretch of a heavy atom's bond to one of its light atoms can be several times too low. The layer serves as the surface. Its atoms stay near their places in the lowest arrangement found in which all touch the slab, and none of the slab's moves by over about 1.8 Å. Each energy is taken against that layer alone. Whatever the equation names is added to the whole layer. Whether such a layer would form, or last at a process's temperature, isn't tested here.", "the_layer_alone_in_rev-vdW-DF2": {"copies_by_their_bonds": {"Al to 2 Al and 2 Co": 8, "Al to 2 Al": 3, "no bond to the slab": 2}, "contacts_of_bonding_length_between_copies": {"Al–Al": 30}}, "known_errors": ["Against 9 binding energies of H, O and small molecules on Ru, Rh and Ir, derived from measurements, the mean absolute error was 0.33 eV (29% of the mean size) in rev-vdW-DF2, 0.49 (43%) in r²SCAN+rVV10, 0.33 (29%) in optB88-vdW and 0.29 (25%) in RPBE. In rev-vdW-DF2, all of them were too strong. RPBE's error is mostly that of NH₃ and two alkanes, which it binds too weakly or not at all. In rev-vdW-DF2, 7 differences between them of over 0.2 eV (0.61 on average) were 25% off, and 100% had the right sign. So rev-vdW-DF2 missed our pass mark (0.2 eV and 25%, with differences under 50% off and 85% right in sign). Trends between faces are barely tested. No measured case had a halogen, a precursor or a large ligand, or was on Mo or a compound.", "That check is of clean faces. Among spectators only two values were checked, water's binding among O on Ru and CO's barrier to burning among O on Rh (with 0.44 of a layer, against the measured 0.5), and the mean absolute error was 0.18 eV (20% of the mean size) in rev-vdW-DF2, 0.33 (37%) in r²SCAN+rVV10, 0.18 (21%) in optB88-vdW and 0.27 (30%) in RPBE. These are too few for a pass.", "A lower arrangement may exist. A fragment that is no step's reactant has seldom had such a start.", "Of 161 random states and tops on covered faces, a search twice as long from another seed found one lower by over 0.1 eV for 29 (18%), by 1.12 eV at most, and only a higher one for 25. It found one for 1 of the 2 that had none.", "In 14 random cases with no spin in the narrower cells, VASP's r²SCAN+rVV10 gave the saddles' heights over their two ends within 0.008 eV of this program's on average (1.0% of their mean size), and 0.04 eV at worst."], "search": "The learned potential PET-MAD relaxed 32 starts. Another learned potential relaxed the lowest again, with more starts. DFT relaxed 2 of the proposed structures.", "reaction": "Cl(g) → Cl*", "its_energy_eV": {"covered": {"rev-vdW-DF2": -4.22, "r²SCAN+rVV10": -4.3, "optB88-vdW": -4.24, "RPBE": -4.06, "range": "0.24 eV, 6% of their mean size (0.08 eV without RPBE)", "signs": "agree"}, "clean": {"rev-vdW-DF2": -3.82, "r²SCAN+rVV10": -3.99, "optB88-vdW": -3.75, "RPBE": -3.24}}, "rise_from_the_clean_face_eV": {"rev-vdW-DF2": -0.4, "r²SCAN+rVV10": -0.31, "optB88-vdW": -0.49, "RPBE": -0.82, "range": "0.51 eV, 101% of their mean size (0.18 eV without RPBE)", "signs": "agree"}, "in_rev-vdW-DF2": {"bonded": "Cl to 1 Al", "bonded_on_the_clean_face": "Cl to 1 Al and 2 Co", "bonds_to_the_slab_Å": {"Cl1–Al(l)": [2.13]}, "bader_charge_e": -0.82, "work_function_eV": {"the_layer_alone": 4.09, "with_it": 4.98}, "structure_Å": "Cl1 0.00 0.00 5.66; Al(l) 0.00 0.00 3.53"}, "run_times": ["a search for a fragment's layers with the learned potential PET-MAD (84 atoms): 1,540 s on 16 vCPUs (AMD EPYC).", "anneals by molecular dynamics, and relaxations with a learned potential, and not DFT (77 atoms): 107 s on one shared H100.", "relaxations with a learned potential, and not DFT, 2 runs (77 to 78 atoms): 1 to 6 s each on one shared H100.", "rev-vdW-DF2 relaxation of a slab in our DFT code, 7 runs (77 to 78 atoms): 40 to 86 s each on 16 vCPUs (AMD EPYC, Intel Xeon).", "rev-vdW-DF2 single point on a slab in our DFT code, with a search for lower electronic states, 4 runs (77 to 78 atoms): 25 to 481 s each on 16 vCPUs (AMD EPYC).", "a search for a fragment's poses with the learned potential PET-MAD (78 atoms): 80 s on 16 vCPUs (AMD EPYC).", "r²SCAN+rVV10 single point on a slab in our DFT code, with a search for lower electronic states, 2 runs (77 to 78 atoms): 93 to 115 s each on 16 vCPUs (AMD EPYC).", "optB88-vdW single point on a slab in our DFT code, with a search for lower electronic states, 2 runs (77 to 78 atoms): 29 to 34 s each on 16 vCPUs (AMD EPYC).", "RPBE single point on a slab in our DFT code, with a search for lower electronic states, 2 runs (77 to 78 atoms): 22 to 29 s each on 16 vCPUs (AMD EPYC).", "rev-vdW-DF2 force constants of an adsorbate by finite differences in our DFT code (78 atoms): 75 s on 16 vCPUs (AMD EPYC)."]}